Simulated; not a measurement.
{"formula": "BaTiO3", "space_group": "P4mm", "property": "relaxed structure and ground state", "method": {"name": "AM05", "program": "VASP 6.6.1", "in_general": "The crystal is relaxed with density functional theory in VASP, a plane-wave PAW code, using AM05, a GGA functional, with spin. DFT starts from a learned potential's guess (PET-MAD or PET-OMat) where that lies near the starting structure, and from the starting structure too where the guess goes far. A few collinear magnetic orders are tried wherever a moment survives, and the relaxation keeps the starting symmetry unless such an order lowers it. All this is at 0 K, for perfectly ordered crystals, without zero-point energy, spin–orbit coupling, a Hubbard U or long-range dispersion forces. VASP gives the energies, forces and stresses, and our own optimiser moves the atoms and the cell, with the stress corrected for the finite cutoff."}, "values": {"volume_Å3_per_atom": 12.78, "density_g_per_cm3": 6.06, "band_gap_eV": 1.84, "least_direct_gap_eV": 2.29, "magnetic_order": "none"}, "structure": {"cell": {"a": 3.955, "c": 4.086}, "sites": [["Ba", "1a", 0, 0, 0], ["Ti", "1b", 0.5, 0.5, 0.483], ["O", "1b", 0.5, 0.5, 0.0377], ["O", "2c", 0.5, 0, 0.5233]], "relaxed_in": "AM05", "starting_structure": "a measured one from the Crystallography Open Database", "before_relaxation": {"space_group": "P4mm", "cell": {"a": 3.99, "c": 4.023}, "sites": [["Ba", "1a", 0, 0, 0], ["Ti", "1b", 0.5, 0.5, 0.478], ["O", "1b", 0.5, 0.5, 0.021], ["O", "2c", 0.5, 0, 0.512]]}}, "measured": ["Measured at 298 K: a = 3.990 Å and c = 4.023 Å (Aimi et al., Journal of the Ceramic Society of Japan, 2020; COD 1559964). The relaxed volume is 0.2% smaller. In the measured cell, the relaxed fractional coordinates put every atom within 0.04 Å of its measured place."], "notes_on_the_results": {"notes": ["Relaxed BaTiO₃: space group P4mm, 5 atoms in the primitive cell, 12.78 Å³ per atom, 6.06 g/cm³", "Neighbours: Ba has 12 O (4 at 2.78, 4 at 2.80 and 4 at 2.91 Å) [BaO₁₂ cuboctahedron]. Ti has 6 O (1 at 1.82, 4 at 1.98 and 1 at 2.27 Å) [TiO₆ octahedron, uneven bonds, angles 85 to 95°]. O1 has 2 Ti at 1.82 and 2.27 Å (180° apart) and 4 Ba at 2.80 Å. O2 has 2 Ti at 1.98 Å (170° apart) and 4 Ba (2 at 2.78 and 2 at 2.91 Å). The shortest Ba–Ti distance is 3.42 Å, Ba–Ba 3.95 Å and Ti–Ti 3.95 Å.", "Elemental O couldn't be calculated in AM05, so there is no formation energy.", "Magnetism: no moments survive from a start with parallel spins.", "Band gap (AM05): 1.84 eV, indirect, from A to Γ. The least direct gap is 2.29 eV, at Γ."]}, "run_times": {"this_calculation": ["VASP, AM05 single point, 2 runs (5 atoms): 19 s (288 k-points) and 28 s (5×5×5 k-mesh, spin-polarised, light settings) on 16 vCPUs (Intel Xeon).", "The learned potential PET-OMat, finite-difference Hessian to precondition DFT's relaxation (5 atoms): 9 s on 4 vCPUs (AMD EPYC).", "VASP, AM05 relaxation (5 atoms, 5×5×5 k-mesh, 4 steps): 28 s on 16 vCPUs (AMD EPYC).", "VASP, AM05 single point with band energies (5 atoms, 128 k-points, bands at 96 k-points): 17 s on 16 vCPUs (AMD EPYC).", "Together these used 25 vCPU-minutes."]}}